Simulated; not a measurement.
{"formula": "C26H20FeN10O4S2", "space_group": "P-1", "property": "band gap", "method": {"name": "HSE06, without phonons or spin–orbit coupling", "program": "dft", "known_error": "In our tests on 44 magnetic insulators of 3d metals, HSE06 missed the measured gap, mostly an edge of absorption, by 0.7 eV on average, and was usually too wide."}, "notes": ["HSE06 can hold up moments and open a false gap in a compound that is really a metal, as many with one d electron or a mixed valence are.", "Coordinates of k are in the reciprocal axes of the conventional cell.", "The remaining notes are on the crystal's structure and ground state.", "r²SCAN+rVV10 can choose the wrong magnetic order, or give one to a crystal that really has none."], "caution": "The crystal's structure or ground state is in some doubt; see the notes after the results.", "values": {"band_gap_eV": 1.82, "gap_type": "direct", "valence_top_at": "zone-boundary point k = (0, 0, 0.5)", "conduction_bottom_at": "zone-boundary point k = (0, 0, 0.5)", "least_direct_gap_eV": 1.82}, "structure": {"cell": {"a": 8.126, "b": 8.455, "c": 10.272, "alpha": 85.52, "beta": 76.73, "gamma": 78.51}, "sites": [["Fe", "1a", 0, 0, 0], ["C", "2i", 0.0581, 0.3752, 0.3165], ["C", "2i", 0.0647, 0.4501, 0.1894], ["C", "2i", 0.0745, 0.7158, 0.6238], ["C", "2i", 0.1428, 0.951, 0.2582], ["C", "2i", 0.1853, 0.3875, 0.3841], ["C", "2i", 0.2108, 0.861, 0.4749], ["C", "2i", 0.2234, 0.2153, 0.787], ["C", "2i", 0.2503, 0.9452, 0.3471], ["C", "2i", 0.3097, 0.5422, 0.1964], ["C", "2i", 0.3108, 0.0926, 0.1009], ["C", "2i", 0.3135, 0.4716, 0.3225], ["C", "2i", 0.3949, 0.0184, 0.3093], ["C", "2i", 0.4248, 0.0921, 0.1831], ["O", "2i", 0.0764, 0.781, 0.4989], ["O", "2i", 0.1873, 0.7821, 0.9399], ["N", "2i", 0.1412, 0.1275, 0.8552], ["N", "2i", 0.1706, 0.0239, 0.1371], ["N", "2i", 0.1873, 0.5321, 0.131], ["N", "2i", 0.1967, 0.7521, 0.6719], ["N", "2i", 0.2851, 0.8465, 0.5758], ["H", "2i", 0.0327, 0.5559, 0.8657], ["H", "2i", 0.0299, 0.8957, 0.2844], ["H", "2i", 0.1828, 0.6837, 0.9985], ["H", "2i", 0.2013, 0.7539, 0.8465], ["H", "2i", 0.1858, 0.3313, 0.4826], ["H", "2i", 0.3309, 0.1498, 0.0019], ["H", "2i", 0.4078, 0.61, 0.1457], ["H", "2i", 0.4159, 0.481, 0.3711], ["H", "2i", 0.4807, 0.0177, 0.3759], ["H", "2i", 0.4633, 0.852, 0.8526], ["S", "2i", 0.3361, 0.336, 0.6951]], "relaxed_in": "r²SCAN+rVV10", "starting_structure": "a measured one from the Crystallography Open Database"}, "ground_state": {"method": "r²SCAN+rVV10", "program": "dft", "energy_above_hull_meV_per_atom": 267, "band_gap_eV": 0.38, "magnetic_order": "ferromagnetic", "kind_of_order_is_decided_in_this_method": false}, "notes_on_the_results": {"notes": ["Both edges belong to the minority spin.", "The valence bands are as high at the zone-boundary point k = (0, 0.5, 0.5), to within 0.01 eV.", "The conduction bands are as low at the zone-boundary point k = (0.5, 0, 0.5), to within 0.01 eV.", "The remaining notes are on the crystal's structure and ground state.", "Its volume ends 6% smaller than in the measured structure from which it began. The calculation leaves out thermal and zero-point expansion.", "The magnetic order is undecided, since the lowest states are too close to rank with confidence. The spins lie 8.1 Å or more apart and hardly couple, so they would be paramagnetic at all but the lowest temperatures."]}, "run_times": {"this_property": ["HSE06 single point with band energies (63 atoms, 12 k-points, bands at 7 k-points, spin-polarised): 2.4 min on 32 vCPUs (Intel Xeon)."]}}